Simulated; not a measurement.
{"formula": "ZrTi2Pt4Sb4", "space_group": "I-42m", "property": "electric field gradients and quadrupole couplings", "method": {"name": "r²SCAN", "program": "dft", "known_error": "In our tests on 74 crystals, 83 quadrupole couplings of various elements lay typically 10% from the measured ones, and within 25% four times in five, though small ones can be far off."}, "notes": ["The gradients are for atoms at rest. Vzz is the tensor's principal value of largest size. A coupling is the size of eQVzz/h, for the isotope's tabulated quadrupole moment Q (Stone, IAEA, INDC(NDS)-0833, 2021). A site's number counts its element's sites in the structure's order.", "Spin–orbit coupling is left out, which can move the gradients at and beside Pt and Sb. In our tests it moved some heavy elements' by next to nothing, and Bi's in Bi₂Se₃ by over half.", "The remaining notes are on the crystal's structure and ground state.", "With spin–orbit coupling a gap in r²SCAN is usually too narrow, so it needn't be nearer the real one than the gap without."], "caution": "Some of these results are doubtful; see the notes after them.", "values": {"sites": {"Zr": {"Vzz_1e21_V_per_m2": -2.89, "asymmetry": 0.0, "isotope": "91Zr", "quadrupole_coupling_size_MHz": 12.3, "highest_NQR_line_MHz": 3.69}, "Ti": {"Vzz_1e21_V_per_m2": 0.8, "asymmetry": 0.0, "isotope": "49Ti", "quadrupole_coupling_size_MHz": 4.77, "highest_NQR_line_MHz": 1.02}, "Pt": {"Vzz_1e21_V_per_m2": null}, "Sb1": {"Vzz_1e21_V_per_m2": -5.44, "asymmetry": 0.57, "Vzz_axis": "at right angles to c", "isotope": "121Sb", "quadrupole_coupling_size_MHz": 71.4, "highest_NQR_line_MHz": 20.3}, "Sb2": {"Vzz_1e21_V_per_m2": -9.81, "asymmetry": 0.88, "Vzz_axis": "at right angles to c", "isotope": "121Sb", "quadrupole_coupling_size_MHz": 129, "highest_NQR_line_MHz": 34.8}}}, "structure": {"cell": {"a": 6.278, "c": 12.281}, "sites": [["Zr", "2a", 0, 0, 0], ["Ti", "4d", 0, 0.5, 0.25], ["Pt", "8i", 0.2372, 0.2372, 0.1345], ["Sb", "4c", 0, 0.5, 0], ["Sb", "4e", 0, 0, 0.266]], "relaxed_in": "r²SCAN", "starting_structure": "a calculated one from the Open Quantum Materials Database"}, "ground_state": {"method": "r²SCAN", "program": "dft", "energy_above_hull_meV_per_atom": 11, "magnetic_order": "none"}, "notes_on_the_results": {"notes": ["In 10²¹ V/m², Vzz comes out as −7.84 (asymmetry 0.58) at Pt. That isn't given as a value, since it's what is left of large parts that cancel, on which our codes have disagreed.", "By Löwdin's projections, Sb1's p orbital along the axis of Vzz holds 1.26 electrons, and the two across it 1.24 each on average; Sb2's p orbital along the axis of Vzz holds 1.28 electrons, and the two across it 1.18 each on average. These counts move charge from anions to cations, so they compare only between sites with like neighbours, and to about 0.03 electron. In our tests an imbalance of under 0.2 electron followed the gradient poorly.", "Where the asymmetry is near 1, Vzz's sign and axis say little.", "The remaining notes are on the crystal's structure and ground state.", "Without spin–orbit coupling, a narrow gap in r²SCAN of a compound of Sb, Te, Hg or Tl can be too wide as well as too narrow."]}, "run_times": {"this_property": ["r²SCAN single point with electric field gradients (11 atoms, 147 k-points): 22 s on 4 vCPUs (AMD EPYC).", "r²SCAN single point (11 atoms, 147 k-points): 35 s on 4 vCPUs (AMD EPYC).", "Together these used 3.8 vCPU-minutes."]}}